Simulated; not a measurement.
{"formula": "Y3Pd3Ga8", "space_group": "Immm", "property": "Bader charges", "method": {"name": "r²SCAN, with Bader's analysis of the density", "program": "our DFT code", "known_error": "In our tests on over 100 crystals, our DFT code's and VASP's mean charges of an element differed by 0.01 e in the median, and by about 0.3 e at most, in perchlorates, where our DFT code's match a calculation with all the electrons."}, "notes": ["Sites are numbered by element in the order of the structure's list, and are given only where an element's atoms differ by 0.05 e or more.", "A Bader charge is not an oxidation state: in a salt it's usually smaller, and in an alloy it also counts how the atoms share the space.", "Our own script averages the atoms' charges, and gives any maximum of the density on a bond between two like atoms of a non-metal or metalloid to those atoms.", "Electrons between the atoms, as in an electride, count as an atom's unless the density has a maximum there."], "values": {"mean_charges_e": {"Y": 1.68, "Pd": -0.84, "Ga": -0.31}, "charges_of_unlike_sites_e": {"Y1": 1.63, "Y2": 1.7, "Pd1": -0.77, "Pd2": -0.88, "Ga1": -0.14, "Ga2": -0.49}, "mean_basin_volumes_Å3": {"Y": 15.7, "Pd": 19.7, "Ga": 18.3}}, "structure": {"cell": {"a": 4.195, "b": 9.809, "c": 12.266}, "sites": [["Y", "2a", 0, 0, 0], ["Y", "4i", 0, 0, 0.3171], ["Pd", "2d", 0.5, 0, 0.5], ["Pd", "4h", 0, 0.2133, 0.5], ["Ga", "8l", 0, 0.2808, 0.129], ["Ga", "8l", 0, 0.3712, 0.3344]], "relaxed_in": "r²SCAN", "starting_structure": "a calculated one from the Alexandria database"}, "ground_state": {"method": "r²SCAN", "program": "our DFT code", "energy_above_hull_meV_per_atom": 0, "magnetic_order": "none"}, "run_times": {"this_property": ["Our DFT code, r²SCAN single point with Bader charges (14 atoms, 375 k-points): 17 s on 16 vCPUs (AMD EPYC)."]}}